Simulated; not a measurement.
{"formula": "Sm5Ga3", "space_group": "I4/mcm", "property": "relaxed structure and formation energy", "method": {"name": "r²SCAN", "program": "our DFT code", "known_error": "On compounds of trivalent lanthanides with 4f in the core in our tests, it missed measured volumes by 1.5% and five formation enthalpies by 0.1 eV per atom on average. Its competing phases and elements may have used any of our builds. Put on one zero, their energies agreed within 0.13 meV per atom in nine of ten, but about one magnetic run in fifty ended in another state."}, "notes": ["A learned potential took the relaxation's first steps, and DFT finished it. No distortion of lower symmetry was looked for, except any that an order of spins or orbitals brings, so the crystal may be unstable against one.", "The hull is built from a list of measured and predicted phases of these elements, in the same method. Most of those were relaxed by a learned potential and then loosely by DFT, which in a few left the potential's cell as it was.", "The states at the Fermi level are averaged over about 0.1 eV.", "A label such as Sm1 counts that element's sites, in the structure's order.", "Sm is calculated as trivalent, with its 4f electrons held in the core, so their moment and levels are left out. Its PAW file is pslibrary's, regenerated with an added f projector that was set by agreement with VASP."], "caution": "Some of these results are doubtful; see the notes after them.", "values": {"formation_energy_eV_per_atom": -0.549, "energy_above_hull_meV_per_atom": 12, "band_gap_eV": 0.0, "states_at_fermi_level_per_eV_per_atom": 0.84, "unenhanced_sommerfeld_coefficient_mJ_per_K2_per_mol_of_atoms": 1.97, "density_g_per_cm3": 7.34, "volume_Å3_per_atom": 27.18, "magnetic_order_without_4f_moments": "ferromagnetic", "kind_of_order_is_decided_in_this_method": false, "net_moment_without_4f_moments_μB_per_formula_unit": 1.07, "dimensions_of_bonding": 3, "is_polar": false, "nearest_neighbours_Å": {"Ga–Ga": 2.59, "Sm–Ga": 3.11}, "neighbours": {"Sm1": "6 Ga (4 at 3.11 and 2 at 3.60 Å) and 8 Sm at 3.58 Å", "Sm2": "5 Ga (1 at 3.13, 2 at 3.14 and 2 at 3.23 Å) and 10 Sm at 3.39 to 4.06 Å", "Ga1": "10 Sm (8 at 3.23 and 2 at 3.60 Å)", "Ga2": "1 Ga at 2.59 Å and 8 Sm (2 at 3.11, 2 at 3.13 and 4 at 3.14 Å)"}, "lowest_mixture_of_other_formulas": [{"formula": "Sm3Ga2", "space_group": "I4/mcm", "share_of_atoms": 0.938, "formation_energy_eV_per_atom": -0.599, "structure_is_from": "the Materials Project"}, {"formula": "Sm", "share_of_atoms": 0.062}], "energy_above_that_mixture_meV_per_atom": 12}, "measured": ["Measured on Sm5Ga3 (P4/ncc): volume 26.99 Å³/atom (293 K, diffraction)."], "structure": {"cell": {"a": 7.767, "c": 14.418}, "sites": [["Sm", "4c", 0, 0, 0], ["Sm", "16l", 0.1732, 0.6732, 0.1479], ["Ga", "4a", 0, 0, 0.25], ["Ga", "8h", 0.3821, 0.8821, 0]], "relaxed_in": "r²SCAN", "before_relaxation": {"source": "a calculated one from the Materials Project", "space_group": "I4/mcm", "cell": {"a": 7.763, "c": 14.436}, "sites": [["Sm", "4c", 0, 0, 0], ["Sm", "16l", 0.1731, 0.6731, 0.1481], ["Ga", "4a", 0, 0, 0.25], ["Ga", "8h", 0.3821, 0.8821, 0]]}}, "notes_on_the_results": {"notes": ["Its only moments lie outside the 4f shells of Sm. The real crystal's order would be set by the 4f moments, which are left out.", "The formation energy is relative to rhombohedral Sm (with weak antiferromagnetic 5d moments in r²SCAN; another order or stacking of that metal may lie slightly lower) and α-Ga.", "Another structure of this formula, a measured one (COD 2015028) in space group P4/ncc, lies 10 meV per atom below the crystal. That structure has a formation energy of −0.560 eV per atom and 27.2 Å³ per atom, and is listed with 32 atoms in its primitive cell. On its own mesh of k-points, that structure's gap is zero in r²SCAN.", "Formation energies here have false steps from one lanthanide to the next. The energy above the hull mostly cancels these steps. These calculations overstate the lanthanides' contraction.", "The magnetic order is undecided, since the lowest states are too close to rank with confidence. DFT often gives a metal weak moments, outside its 4f shells, that the real one lacks, so this one's may not be real. In the real crystal, ordered 4f spins can induce such weak moments, and set their order.", "Its lanthanide's own metal may have a lower magnetic order or stacking than we have counted, which could raise the energy above the hull slightly."]}, "run_times": {"relaxation_and_ground_state": ["The learned potential PET-OMat, first guess at the structure, which DFT may not use (16 atoms): 10 s on 4 vCPUs (Intel Xeon).", "Our DFT code, r²SCAN single point, 5 runs (16 atoms): from 13 s (75 k-points, light settings) to 53 s (75 k-points, spin-polarised, light settings) on 4 vCPUs (AMD EPYC), summing to 2.9 min.", "Our DFT code, r²SCAN single point, 6 runs (spin-polarised): from 14 s (16 atoms, 128 k-points, light settings) to 44 s (32 atoms, 64 k-points, light settings) on 16 vCPUs (AMD EPYC), summing to 3.2 min.", "Our DFT code, r²SCAN relaxation (16 atoms, 5×5×5 k-mesh, spin-polarised, 5 steps): 40 s on 16 vCPUs (AMD EPYC).", "Our DFT code, r²SCAN single point with band energies (16 atoms, 200 k-points, bands at 70 k-points, spin-polarised): 64 s on 16 vCPUs (AMD EPYC).", "Together these used 91 vCPU-minutes."]}}